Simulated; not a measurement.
{"formula": "PaNI", "space_group": "R-3m", "property": "effective masses", "method": {"name": "r²SCAN+rVV10 without spin–orbit coupling or phonons, as the bare bands' conductivity masses, averaged over each edge's carriers at 300 K", "program": "The DFT code and BoltzTraP2 26.3.1"}, "notes": ["A carrier's mass is the harmonic mean over directions.", "The distance to the next band is the least at one k-point, among the states within 0.1 eV of the edge.", "The moments are held in their order, which a real crystal may have lost at 300 K. Another order, even of nearly the same energy, can halve or double a heavy mass.", "Values are capped at 50 mₑ. A heavier mass is only rough, and the interpolation's noise can make it far too light.", "In reality an actinide's 5f bands are much changed by spin–orbit coupling and by correlation, which are left out, so the figures for any edge that is made of them are only a rough guide.", "Coordinates of k are in the reciprocal axes of the conventional cell.", "The remaining notes are on the crystal's structure and ground state.", "Few compounds of Pa have been made, so a missing competing phase is likelier than usual.", "A partly filled 5f shell has several states in r²SCAN, and a calculation can end in one that is up to 0.1 eV per atom above the lowest, with another gap and another ranking of the magnetic orders.", "r²SCAN puts the filled 5f levels of protactinium too high and the empty ones too low, so the real gap may be much wider than r²SCAN's, as it was by 1.5 to 2 eV in our tests of three dioxides.", "r²SCAN+rVV10 can choose the wrong magnetic order, or give one to a crystal that really has none."], "caution": "Some of these results are doubtful; see the notes after them.", "values": {"electron_mass_mₑ": 5.2, "electron_masses_by_direction_mₑ": {"in the ab plane": 3.7, "along c": 22}, "electron_density_of_states_mass_mₑ": 9.9, "effective_density_of_conduction_states_at_300_K_per_cm3": 7.8e+20, "conduction_bottom_at": "zone-boundary point k = (0, 0.5, 1)", "distance_to_the_next_conduction_band_of_its_spin_eV": 0.08, "hole_mass_mₑ": 10, "hole_masses_by_direction_mₑ": {"in the ab plane": 6.8, "along c": "over 50"}, "hole_density_of_states_mass_mₑ": 20, "effective_density_of_valence_states_at_300_K_per_cm3": 2.2e+21, "valence_top_at": "near k = (0.23, 0.23, 1.5)", "distance_to_the_next_valence_band_of_its_spin_eV": 2.12}, "structure": {"cell": {"a": 3.933, "c": 32.707}, "sites": [["Pa", "6c", 0, 0, 0.2088], ["N", "6c", 0, 0, 0.1403], ["I", "6c", 0, 0, 0.3867]], "relaxed_in": "r²SCAN+rVV10", "starting_structure": "a calculated one, made by putting other elements into a structure from the Materials Project or the Crystallography Open Database and relaxing it with the learned potential PET-OMat"}, "ground_state": {"method": "r²SCAN+rVV10", "program": "dft", "energy_above_hull_meV_per_atom": 0, "magnetic_order": "antiferromagnetic"}, "notes_on_the_results": {"notes": ["Holes, whose edge lies at a point near k = (0.23, 0.23, 1.5): 6.82 mₑ in the ab plane and 120 along c, with a harmonic mean of 9.95. Their density-of-states mass, with all bands and valleys, is 19.6 mₑ. At the edge's own wavevector, the next band of its spin lies 2.68 eV lower. Among the states within 0.1 eV of the edge, that vertical distance falls to about 2.12 eV.", "HSE06 puts the conduction bottom near k = (0.37, 0.25, 0.5), so the electrons' masses may differ from these.", "HSE06 puts the valence top near k = (0.37, 0.25, 0.5), so the holes' masses may differ from these.", "The remaining notes are on the crystal's structure and ground state.", "The ground state's moments on protactinium are the spins alone, without the orbital moments that spin–orbit coupling brings. The real moments on protactinium, and their order, may be quite different, or they may vanish."], "on_the_method": {"known_error": "We have no test on magnets or on bands as narrow as its electrons' and holes', whose masses depend strongly on the functional, and whose real carriers often hop as small polarons."}}, "run_times": {"this_property": ["r²SCAN+rVV10 single point with band energies, 4 runs (6 atoms, 338 k-points, spin-polarised): from 17 s (bands at 49 k-points) to 52 s (bands at 320 k-points) on 16 vCPUs (Intel Xeon), summing to 2.6 min.", "BoltzTraP2, band interpolation and Boltzmann transport (6 atoms, 10 bands, 302 irreducible k-points): 13 s on 4 vCPUs (AMD EPYC).", "Together these used 42 vCPU-minutes."]}}